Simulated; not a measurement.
{"formula": "Ta4CrRu3", "space_group": "P4/mmm", "property": "magnetic ground state among collinear orders", "method": {"name": "r²SCAN", "program": "dft", "known_error": "On metals with no moment on V to Ni or in an f shell in our tests, it told rightly whether a magnet has a net moment or is an antiferromagnet in 4 of 7, gave moments to 7 of 18 that have no magnetic order, and made weak magnets' moments several times too large. Its competing phases and elements may have used any of our builds. Put on one zero, their energies agreed within 0.13 meV per atom in nine of ten, but about one magnetic run in fifty ended in another state."}, "notes": ["The moments are spins alone, and a site's is that within a sphere whose radius is about 0.4 of its atom's shortest bond.", "A label such as Ru1 counts that element's sites, in the structure's order.", "The values with spin–orbit coupling rest on a further run, with no atom moved and the spins started along c. All the others leave it out.", "The polarisation is averaged over about 0.1 eV.", "r²SCAN puts the magnetic metals Cr, Fe and Co too low in energy beside many of their compounds, so one that has been made can seem unstable, most of all where that element is among its competing phases.", "The magnetic orders were compared without spin–orbit coupling, which is strong on Ru, and can change which is lowest."], "caution": "Some of these results are doubtful; see the notes after them.", "structure": {"cell": {"a": 3.129, "c": 12.614}, "sites": [["Ta", "2g", 0, 0, 0.1171], ["Ta", "2g", 0, 0, 0.3736], ["Cr", "1c", 0.5, 0.5, 0], ["Ru", "1d", 0.5, 0.5, 0.5], ["Ru", "2h", 0.5, 0.5, 0.2492]], "relaxed_in": "r²SCAN", "starting_structure": "a calculated one from the Alexandria database"}, "values": {"magnetic_order": "ferromagnetic", "kind_of_order_is_decided_in_this_method": false, "net_moment_μB_per_formula_unit": 0.51, "magnetisation_T": 0.048, "site_moments_μB": {"Ru1": 0.4, "Ru2": 0.06}, "spin_polarisation_at_fermi_level_percent": 39, "with_spin_orbit": {"sizes_of_spin_moments_μB": {"Ru": {"from": 0.04, "to": 0.39}}, "net_spin_moment_μB_per_formula_unit": 0.47}, "without_it_on_the_same_k_points": {"sizes_of_spin_moments_μB": {"Ru": {"from": 0.04, "to": 0.39}}, "net_spin_moment_μB_per_formula_unit": 0.47}, "list_of_orders": [{"order": "spins opposed in none of the Ru1–Ru1 pairs at 3.13 Å and all at 12.61 Å", "energy_meV_per_magnetic_atom": -0.4}, {"order": "parallel spins", "energy_meV_per_magnetic_atom": 0}, {"order": "spins opposed in half of the Ru1–Ru1 pairs at 3.13 Å and none at 12.61 Å (0.2 μB on Ru)", "energy_meV_per_magnetic_atom": 13.0}, {"order": "spins opposed in half of the Ru1–Ru1 pairs at 3.13 Å and all at 12.61 Å (0.2 μB on Ru)", "energy_meV_per_magnetic_atom": 13.4}]}, "ground_state": {"method": "r²SCAN", "program": "dft", "energy_above_hull_meV_per_atom": 47}, "notes_on_the_results": {"notes": ["By their coarse meshes of k-points, the list's energies can be several meV off.", "The magnetic order is undecided, since the lowest states are too close to rank with confidence. One of them has opposed spins and no net moment, and the values are for another. DFT often gives a metal weak moments that the real one lacks, so this one's may not be real.", "No state is clearly lower than this one, of those found from 16 collinear starts. The list's distances and energies, per magnetic atom, are from rougher runs with fewer k-points, on the structure relaxed from parallel spins. With the full k-points, and relaxed only where that promised a gain, the best other state lies 0.3 meV per magnetic atom lower. That is so slight that parallel spins are shown by convention. The list leaves out the state without moments, which lies at +17.0. The atoms that count as magnetic here are 1/3 of the Ru."]}}